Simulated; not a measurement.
{"formula": "IrAl", "space_group": "Pm-3m", "property": "Bader charges", "method": {"name": "r²SCAN, with Bader's analysis of the density", "program": "our DFT code", "known_error": "In our tests on over 100 crystals, our DFT code's and VASP's mean charges of an element differed by 0.01 e in the median, and by about 0.3 e at most, in perchlorates, where our DFT code's match a calculation with all the electrons."}, "notes": ["A Bader charge is not an oxidation state: in a salt it's usually smaller, and in an alloy it also counts how the atoms share the space.", "Our own script averages the atoms' charges, and gives any maximum of the density on a bond between two like atoms of a non-metal or metalloid to those atoms.", "Electrons between the atoms, as in an electride, count as an atom's unless the density has a maximum there.", "The values leave out spin–orbit coupling."], "values": {"mean_charges_e": {"Ir": -2.29, "Al": 2.29}, "mean_basin_volumes_Å3": {"Ir": 22.7, "Al": 4.1}}, "structure": {"cell": {"a": 2.993}, "sites": [["Ir", "1a", 0, 0, 0], ["Al", "1b", 0.5, 0.5, 0.5]], "relaxed_in": "r²SCAN", "starting_structure": "a calculated one from the Materials Project"}, "ground_state": {"method": "r²SCAN", "program": "our DFT code", "energy_above_hull_meV_per_atom": 0, "magnetic_order": "none"}, "run_times": {"this_property": ["Our DFT code, r²SCAN single point with Bader charges (2 atoms, 8,788 k-points): 4 s on 4 vCPUs (Intel Xeon)."]}}